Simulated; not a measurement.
{"film": "Rh", "face": "Rh(100)", "precursor": "Rh(CH2CHCH2)(CO)2", "co_reactants": ["N2H4"], "about": "A calculated cycle of thermal atomic layer deposition (ALD), in growth on one face of the film itself, so it says nothing of nucleation on another material. Its values are calculated, and use a measurement only where they say so. The precursor and the process may never have been tried, and volatility wasn't calculated. * marks an adsorbed species, (g) a gas and (s) a solid. Formulas show which atoms are joined, and no multiple bonds.", "caveat": "In rev-vdW-DF2's tests of this slab with Cl, CO and an adatom, a finer k-mesh than the energies' moved an energy of adsorption by up to 0.01 eV (0.6%), a wider cell (where the site was the same) by 0.007 eV (0.4%), and more held layers by 0.02 eV (1.1%), where the percentages are of those energies' mean size.", "series": ["Thermal ALD on Rh(100) with N2H4, in which the metal's precursor changes", "Thermal ALD on Rh(100) from Rh(CH2CHCH2)(CO)2, in which the co-reactant changes", "Thermal ALD from Rh(CH2CHCH2)(CO)2 and N2H4, in which the film or its face changes"], "conditions": "Rh(CH2CHCH2)(CO)2 at 10 Pa for 2 s, then N2H4 at 100 Pa for 10 s, each followed by 5 s in vacuum.", "method": {"slab": "The slab was cut from the crystal at rev-vdW-DF2's lattice (a = 3.811 Å), and is 7.6 Å thick, with its lowest 60% of atoms held. In rev-vdW-DF2 its surface energy is 14% above that of the lowest face that was tried, (111).", "dft": "Plane-wave PAW DFT in our DFT code. Each adsorbed fragment and each step was calculated alone on a slab about 11 to 14 Å wide. Learned potentials proposed poses and paths, and rev-vdW-DF2 gave the structures and the adsorbates' harmonic vibrations. r²SCAN+rVV10, optB88-vdW and RPBE are single points on those. optB88-vdW is close kin to rev-vdW-DF2, so their agreement shows little. RPBE has no dispersion, and can leave a molecule unbound on those structures, which acts as a false barrier to its landing, so its kinetics means little for bulky precursors.", "network": "The steps were listed by rule: the loss of each ligand, the scissions of small fragments, chosen transfers of H and of ligands, and the ways to volatile products. A step outside that list may be faster. A metal complex or silane that any of our cycles doses is taken only in the pose in which it lands, even where a step makes it on the face. Some have a form that is lower by 0.2 to about 2 eV, so such a step can be far too slow. A larger ligand breaks down only by the one or two routes that a rough search with the learned potential PET-MAD found easiest, and takes H in one order. That choice matters: for one Ru precursor, adding other cycles' carbon fragments cut the growth 7 to 600 times, and the precursor's own deposition thousands of times.", "rates": "Harmonic transition-state theory, on the adsorbates' own modes less a saddle's lowest, with those under 50 cm⁻¹ raised to that, and ideal gases with their full entropy. There's no tunnelling, and equivalent paths count once. Diffusion and a molecule's landing in its adsorbed state are assumed to have no barrier. An atom joins or leaves a solid, with no barrier, as a bare adatom. On a flat face a lone one usually lies well above the solid, so the last ligand may leave more easily at a real step or island. A metal atom can also do so with one of the face's O, as at a kink, and in a further run with one halogen. Either can give etching, which may or may not be real. Where DFT's layers of a compound film's own elements, or of Al or Zn, gather into islands, atoms also pass straight between those and the solids, which can speed etching as well as growth, though a step's values are a lone adatom's. Other atoms first have to leave theirs.", "simulation": "Our own mean-field rate equations, with 15 sites a nm² and nothing fitted to measurements, ran from the clean face for up to 100 cycles. Residues can go on building up for thousands, so even a growth that isn't marked as still changing may later fall, or stop. By-products never return, one with a metal, Si or B but no C or H leaves no faster than its vapour pressure in that functional allows (where it isn't also a reactant, and the calculated solids and 100 Pa of O2 can make it up; RPBE's is often many powers of ten above the others', and can give false etching), and the face keeps its structure. In a cycle, residues stay on top and block the face, and a solid that their chemical potentials favour is only noted. The precursor was also run by itself, on the steps that all its cycles on this face share, and once more with its metal's carbides, nitrides, oxides and phosphides free to grow and one atomic layer of the film within reach. Any carbon of its own can also become graphite, with no barrier, in a third such run, and in no other. In those three its own O, and its N except on a nitride, are crowded as its other fragments are. No other solid has a surface of its own, so the model can miss the growth of an oxide that ends a real window. The cycles ended sooner only where they repeated exactly, or were very slow to integrate. Any others are marked as still changing if their deposit varied by over 5% plus 0.005 atoms a nm² in the last 30, unless they swing. A swing's mean can depend on the time steps. Bare foreign adatoms that are under 1e-20 a site name no solid, unless the face also holds islands of them, or bare carbon chains.", "crowding": "A fragment's binding weakens as in DFT's layers of it, or of one with the same two or more atoms other than H, and steeply beyond the densest, which a small cell can make too sharp for a large ligand. Any other, and NH3, is raised by the layer's spreading pressure times its van der Waals footprint, and if it's volatile by at most its binding. Any attraction in DFT's layers is left out, unless single atoms gather into islands. A gas with a calculated vapour pressure counts as volatile above 1e-4 Pa, a sharp switch that can itself start or stop the growth. Only this cycle's own layers lend their curves, so another cycle on this face may crowd the same fragment differently. A molecule that may lie on top of the layer takes almost no room, so one that evaporates slowly can pile up past a layer. A metal complex's saddle is raised as its reactants are, and any other by the mean of its two sides. There are no hydrogen bonds between unlike species, so NH3 and H2O are hindered too much. In 5678 of our rev-vdW-DF2 calculations of a fragment or a saddle in a layer of another, made after this rule was chosen, the mean rise was 0.52 eV, and 0.80 eV by this rule, whose mean error was 0.50 eV (77% of the rises' mean size). 40% of those layers were of O, CO, Cl or F, and 75% on pure metals. A full layer can jam, since a step's products need their whole size in it, which can give a false lack of growth. Growth can be very sensitive to those sizes: making one residue 7% smaller cut one cycle's a hundredfold, and giving fragments that differ only in H their own sizes, in place of one, moved some onsets by over 200 K, in several functionals alike. The model also assumes that H crowds only H, that bare metal atoms crowd only each other, that a co-reactant's own O, N, halogen, Si, B, Al or Zn species crowd only each other (but for O beside a halide or oxide precursor), and that all the rest crowd each other. In DFT's layers those groups do crowd each other. The assumption stands in for a real layer's defects and for reactions on top of it, so the groups' amounts can add up to more than a real face holds. One further run has a single group. Where a layer was calculated in two cells, and its lone fragment binds more strongly in the wider one than in the narrower, that gain is left out, as is any smaller repulsion."}, "checks_against_measurements": ["This model missed our pass mark against published processes (70% of each outcome right, and temperatures within 50 K, better than guessing their median and 75% in order). So did an earlier version, whose cases guided its changes. It ran at its own doses, on flat faces, and is fitted to no case, but wasn't built blind to any. Growth counted, self-limited or not, at any temperature that the paper tried, unless one foreign solid stayed favoured. The figures are rev-vdW-DF2's. Its new cases are too few for a pass. Of 6 processes that grew the metal, it grew it in 3, but all of those are just old cases with one more dose. In 6 that grew an oxide or a nitride, it grew no metal, but nothing else either. For 7 precursors, its temperatures of decomposition were a mean 219 K from the published ones (42% of the absolute temperature; +162 K with its sign), or 120 K (23%; +40 K) if their carbon can become graphite, against 85 K for guessing their median. Many of the published ones are only upper bounds, and one is disputed. On the old cases, which are no test of the changes, it grew the metal in 19 of the 24 that did (RPBE in 4, and rev-vdW-DF2 in 2 if every adsorbate crowds every other), and wrongly in 3 of the 11 that didn't. It was off by 78 K (16%; +58 K) in 18 lowest reported temperatures of growth, against 47 K for guessing, and by 267 K (50%; +255 K) in 8 of decomposition, or 126 K (24%; +37 K) with graphite, against 86 K. Temperatures outside 50 to 650 °C count as those ends, and without graphite 9 of the 15 precursors didn't decompose below 650 °C. Most of the processes that grew the metal burn the ligands of Ru, Rh or Ir, and none confirms the model's growth from a chloride, or of a silicide or an aluminide.", "The model also missed our pass mark on published processes for Co, Cu, Ni, Pt, W and four nitrides, with no silicide or aluminide among them. They were listed beforehand, but the model was then changed after runs on closely related cycles, and a few weren't calculated. In rev-vdW-DF2 it grew the metal in 13 of 15 that did (7 if every adsorbate crowds every other, and 4 in RPBE), though two of those were only a Cu precursor's own decomposition. The count stayed at 13 until more of nitrogen's steps were added, which made it 14, but that came after these results had been seen, so the gain is no test. It grew the metal in just 2 of 12 more that had been set aside as poorer tests. It grew a conducting nitride in 2 of 10 that did, and only from 450 °C. Of 28 that gave an oxide, another nitride or nothing, it wrongly grew the conductor in 11 (4 with that crowding), and nothing in 14. With O₂ or O₃ as the only co-reactant, all 12 processes of Co, Cu, Ni and W really gave oxides, but it gave the metal in 7. It was off by a mean 122 K (23% of the absolute temperature; +89 K with its sign) in 11 lowest reported temperatures of growth, most of all on the nitrides, against 79 K for guessing their median. In 11 temperatures of decomposition, many only bounds and none on Cu or Ni, it was off by 264 K (51%; +264 K), or 135 K (26%; +84 K) with graphite, against 66 K. Those figures count as 650 °C the 2 that didn't grow below that, and the 7 that didn't decompose (1 with graphite).", "Against the tabulated enthalpies of 26 whole reactions of 12 precursors (halides, carbonyls and RuO₄), for each molecule of precursor, the mean absolute error was 1.57 eV (47% of the mean size) in rev-vdW-DF2, 1.59 (47%) in r²SCAN+rVV10, 1.94 (57%) in optB88-vdW and 1.76 (52%) in RPBE. Every one was too far uphill in every method, so the methods' spread doesn't show this error. VASP repeated three of them in all but RPBE, and was a further 0.05 to 0.36 eV uphill (2% to 13% of the error). In rev-vdW-DF2, 93 differences between them of over 0.3 eV (5.1 on average) were 15% off, and 95% had the right sign. So rev-vdW-DF2 missed our pass mark (0.5 eV and 15%). For 3 that burn two precursors' ligands, the mean absolute error was 5.53 eV (8.9% of the mean size) in rev-vdW-DF2, 4.46 (7.1%) in r²SCAN+rVV10, 5.67 (9.1%) in optB88-vdW and 4.88 (7.8%) in RPBE. So rev-vdW-DF2 missed our pass mark (the same).", "Against 15 barriers of small molecules on Ru, Rh, Ir and NiAl, derived from measurements (three are those of functionals that match molecular beams, one of them RPBE), the mean absolute error was 0.41 eV (46% of the mean size) in rev-vdW-DF2, 0.50 (55%) in r²SCAN+rVV10, 0.35 (39%) in optB88-vdW and 0.16 (18%) in RPBE. On average rev-vdW-DF2 put the 7 from the gas 0.56 eV (77%) too low, the 5 splittings on the surface 0.29 eV (31%) too low and the 3 recombinations 0.28 eV (22%) too high. In rev-vdW-DF2, 29 differences between them of over 0.2 eV (0.87 on average) were 58% off, and 86% had the right sign. So rev-vdW-DF2 missed our pass mark (0.2 eV and 25%, with differences under 50% off and 85% right in sign). RPBE met it. Trends between faces are barely tested. No measured case had a halogen, a precursor or a large ligand, or was on Mo or a silicide.", "Against 9 binding energies of H, O and small molecules on Ru, Rh and Ir, derived from measurements, the mean absolute error was 0.33 eV (29% of the mean size) in rev-vdW-DF2, 0.49 (43%) in r²SCAN+rVV10, 0.33 (29%) in optB88-vdW and 0.29 (25%) in RPBE. In rev-vdW-DF2, all of them were too strong. RPBE's error is mostly that of NH₃ and two alkanes, which it binds too weakly or not at all. In rev-vdW-DF2, 7 differences between them of over 0.2 eV (0.61 on average) were 25% off, and 100% had the right sign. So rev-vdW-DF2 missed our pass mark (0.2 eV and 25%, with differences under 50% off and 85% right in sign). Trends between faces are barely tested. No measured case had a halogen, a precursor or a large ligand, or was on Mo or a compound."], "this_network": {"fragments": 60, "steps": {"with a saddle": 97, "with no saddle on their lowest proposed path": 1}, "layers": 17}, "how_steps_are_given": "Each functional's list is the reaction energy and the barrier (electronic, in eV), and log10 of the rate constant per second at 200, 300 and 400 °C. All are for the bare face, and count from reactants that lie apart, so crowding changes them. A rate is the constant times each reactant's coverage, and a landing's is for one site at its dose's pressure. The bonds and the prefactor are rev-vdW-DF2's, and the prefactor goes with the electronic barrier at 300 °C. The lists of fastest steps rank only scissions, chosen transfers and desorption, and not additions or most other reverse steps, which may be faster.", "cycle": {"simulation": "rev-vdW-DF2's at 375 °C", "outcome": "self-limited growth, with solid C favoured", "its last cycle's balance for each Rh atom, to two figures, without traces but with side reactions, which an endless supply of gas can make huge": "Rh(CH2CHCH2)(CO)2(g) + 120000 N2H4(g) → Rh(s) + 0.14 C2H2(g) + 0.05 NHNH(g) + 2.7 HCN(g) + 2 CO(g) + 240000 H2(g) + 120000 N2(g) + 61 NH3(g)", "route": "One closed route along that cycle's net flows, for one unit of Rh. Others run beside it, so its net reaction needn't be the balance.", "net": {"reaction": "Rh(CH2CHCH2)(CO)2(g) + 3/2 N2H4(g) → Rh(s) + 3 HCN(g) + 2 CO(g) + 4 H2(g)", "electronic energy, and free energy at 200, 300 and 400 °C with each gas at 1 bar, in eV": {"rev-vdW-DF2": [4.62, -0.67, -1.54, -2.41], "r²SCAN+rVV10": [5.21, -0.08, -0.95, -1.82], "optB88-vdW": [4.29, -1.0, -1.87, -2.74], "RPBE": [4.3, -0.98, -1.85, -2.73]}, "agreement": "The functionals agree on the sign at 300 °C, where they differ by up to 0.92 eV, or 59% of its mean size.", "by_other_methods": {"about": "Enthalpy at 298 K, partly from measurement. The gases and the solid's free atoms are in each method, in Gaussians, with rev-vdW-DF2's vibrations. The atoms condense by their elements' measured enthalpies of sublimation (CRC Handbook, 2000), and a compound forms from its elements in rev-vdW-DF2. It has no spin–orbit coupling, whose lowering of a heavy atom would put deposition further downhill. No rate or simulation uses it. Against the tabulated enthalpies of 12 reductions of gaseous halides and oxides by H₂, the mean absolute error was 0.46 eV (20% of the mean size) in ωB97M-V, 0.55 (23%) in ωB97M(2) and 0.35 (15%) in CCSD(T). So ωB97M-V missed our pass mark (0.5 eV and 15%). On the 26 reactions by which the slabs' methods were checked, the mean absolute error was 0.72 eV (21% of the mean size) in ωB97M-V, 0.85 (25%) in ωB97M(2) and 0.32 (9.4%) in CCSD(T). On the 3 that burn ligands, the mean absolute error was 1.68 eV (2.7% of the mean size) in ωB97M-V, 1.68 (2.7%) in ωB97M(2) and 0.32 (2.1%) in CCSD(T) (on the 1 that gave a value). No scored case had Rh or Ir.", "enthalpy_at_25_°C_eV": {"CCSD(T)": 2.32, "ωB97M-V": 2.41, "ωB97M(2)": 2.72}}}, "doses": [{"dose": "Rh(CH2CHCH2)(CO)2", "sum": "Rh(CH2CHCH2)(CO)2(g) → Rh(s) + 2 CO(g) + 5/2 H2(g) + 3 C*", "steps": [{"step": "Rh(CH2CHCH2)(CO)2(g) → Rh(CH2CHCH2)(CO)2*", "rev-vdW-DF2": [-3.73, 0.0, 3.8, 3.7, 3.7], "r²SCAN+rVV10": [-4.36, 0.0, 3.8, 3.7, 3.7], "optB88-vdW": [-3.59, 0.0, 3.8, 3.7, 3.7], "RPBE": [-1.72, 0.0, 3.8, 3.7, 3.7]}, {"step": "Rh(CH2CHCH2)(CO)2* → Rh(CH2CHCH)(CO)2* + H*", "rev-vdW-DF2": [-0.23, 0.33, 10.6, 11.0, 11.4], "r²SCAN+rVV10": [-0.26, 0.34, 10.5, 11.0, 11.3], "optB88-vdW": [-0.24, 0.37, 10.2, 10.7, 11.1], "RPBE": [-0.13, 0.38, 10.1, 10.6, 11.0], "bonds_at_the_saddle": "C–H 1.62 Å", "log10_prefactor": 14.0}, {"step": "Rh(CH2CHCH)(CO)2* → Rh(CO)2* + CH2CHCH*", "rev-vdW-DF2": [-0.27, 0.2, 11.0, 11.3, 11.6], "r²SCAN+rVV10": [-0.33, 0.19, 11.0, 11.4, 11.6], "optB88-vdW": [-0.24, 0.2, 10.9, 11.3, 11.6], "RPBE": [-0.32, 0.17, 11.2, 11.6, 11.8], "bonds_at_the_saddle": "Rh–C 2.65 Å", "log10_prefactor": 13.1}, {"step": "Rh(CO)2* → Rh(CO)* + CO*", "rev-vdW-DF2": [0.14, 0.18, 10.3, 10.6, 10.8], "r²SCAN+rVV10": [0.11, 0.11, 11.1, 11.3, 11.4], "optB88-vdW": [0.18, 0.22, 9.9, 10.2, 10.5], "RPBE": [0.23, 0.35, 8.6, 9.2, 9.6], "bonds_at_the_saddle": "Rh–O 3.03 Å", "log10_prefactor": 12.2}, {"step": "CH2CHCH* → CH2CCH* + H*", "rev-vdW-DF2": [-0.34, 0.24, 11.4, 11.7, 11.9], "r²SCAN+rVV10": [-0.38, 0.25, 11.3, 11.6, 11.8], "optB88-vdW": [-0.31, 0.29, 10.9, 11.3, 11.6], "RPBE": [-0.32, 0.26, 11.2, 11.5, 11.8], "bonds_at_the_saddle": "C–H 1.56 Å", "log10_prefactor": 13.8}, {"step": "CH2CCH* → CHCCH* + H*", "rev-vdW-DF2": [0.21, 0.82, 6.1, 7.3, 8.2], "r²SCAN+rVV10": [0.14, 0.79, 6.4, 7.6, 8.5], "optB88-vdW": [0.29, 0.93, 4.9, 6.4, 7.4], "RPBE": [0.32, 0.93, 4.9, 6.4, 7.4], "bonds_at_the_saddle": "C–H 1.43 Å", "log10_prefactor": 14.6}, {"step": "CHCCH* → CHC* + CH*", "rev-vdW-DF2": [-0.73, 0.86, 4.3, 5.8, 6.9], "r²SCAN+rVV10": [-0.85, 0.86, 4.3, 5.8, 6.9], "optB88-vdW": [-0.63, 0.95, 3.4, 5.1, 6.3], "RPBE": [-0.68, 0.93, 3.6, 5.2, 6.4], "bonds_at_the_saddle": "C–C 1.79 Å", "log10_prefactor": 13.4}, {"step": "Rh(CO)* → Rh* + CO*", "rev-vdW-DF2": [-0.11, 0.23, 10.5, 11.0, 11.3], "r²SCAN+rVV10": [-0.09, 0.24, 10.4, 10.9, 11.2], "optB88-vdW": [-0.16, 0.17, 11.1, 11.5, 11.7], "RPBE": [-0.18, 0.12, 11.7, 11.9, 12.1], "bonds_at_the_saddle": "Rh–C 2.56 Å", "log10_prefactor": 13.0}, {"step": "CHC* → C2* + H*", "rev-vdW-DF2": [0.84, 1.5, -1.5, 1.1, 2.9], "r²SCAN+rVV10": [0.73, 1.49, -1.4, 1.2, 3.0], "optB88-vdW": [0.82, 1.49, -1.4, 1.1, 3.0], "RPBE": [0.9, 1.55, -2.1, 0.6, 2.5], "bonds_at_the_saddle": "C–H 1.63 Å", "log10_prefactor": 14.3}, {"step": "C2* → 2 C*", "rev-vdW-DF2": [-1.88, 0.79, 4.3, 5.7, 6.7], "r²SCAN+rVV10": [-2.01, 0.79, 4.3, 5.7, 6.7], "optB88-vdW": [-1.68, 0.91, 3.0, 4.6, 5.8], "RPBE": [-1.75, 0.85, 3.7, 5.2, 6.3], "bonds_at_the_saddle": "C–C 1.80 Å", "log10_prefactor": 12.7}, {"step": "CO* → CO(g)", "times": "2", "rev-vdW-DF2": [2.12, 2.12, -6.1, -2.3, 0.3], "r²SCAN+rVV10": [2.33, 2.33, -8.4, -4.2, -1.3], "optB88-vdW": [2.06, 2.06, -5.5, -1.8, 0.7], "RPBE": [1.66, 1.66, -1.3, 1.7, 3.7], "log10_prefactor": 16.3}, {"step": "CH* → C* + H*", "rev-vdW-DF2": [-0.2, 0.64, 7.6, 8.6, 9.3], "r²SCAN+rVV10": [-0.31, 0.61, 8.0, 9.0, 9.6], "optB88-vdW": [-0.14, 0.74, 6.7, 7.8, 8.7], "RPBE": [-0.11, 0.73, 6.7, 7.9, 8.7], "bonds_at_the_saddle": "C–H 1.39 Å", "log10_prefactor": 14.3}, {"step": "2 H* → H2*, with no saddle by assumption", "times": "5/2", "note": "Many starts of H2* fell apart as they relaxed on the learned potential PET-MAD, so the simulation lets it split and rejoin with no saddle, beside any path that has one. DFT didn't test that.", "reaction_energy_eV": {"rev-vdW-DF2": 0.99, "r²SCAN+rVV10": 1.2, "optB88-vdW": 0.89, "RPBE": 0.8}}, {"step": "H2* → H2(g)", "times": "5/2", "rev-vdW-DF2": [0.05, 0.05, 11.3, 11.2, 11.2], "r²SCAN+rVV10": [0.08, 0.08, 11.0, 11.0, 11.0], "optB88-vdW": [0.07, 0.07, 11.1, 11.1, 11.1], "RPBE": [-0.05, 0.0, 12.4, 12.1, 11.9], "log10_prefactor": 11.7}, {"step": "Rh* → Rh(s)", "reaction_energy_eV": {"rev-vdW-DF2": -0.83, "r²SCAN+rVV10": -0.84, "optB88-vdW": -0.76, "RPBE": -0.67}}]}, {"dose": "N2H4", "sum": "3/2 N2H4(g) + 3 C* → 3 HCN(g) + 3/2 H2(g)", "steps": [{"step": "N2H4(g) → N2H4*", "times": "3/2", "rev-vdW-DF2": [-1.68, 0.0, 5.2, 5.1, 5.1], "r²SCAN+rVV10": [-1.89, 0.0, 5.2, 5.1, 5.1], "optB88-vdW": [-1.65, 0.0, 5.2, 5.1, 5.1], "RPBE": [-0.76, 0.0, 5.2, 5.1, 5.1]}, {"step": "N2H4* → NH2NH* + H*", "times": "3/2", "rev-vdW-DF2": [-0.39, 0.78, 6.8, 7.9, 8.7], "r²SCAN+rVV10": [-0.5, 0.8, 6.6, 7.7, 8.5], "optB88-vdW": [-0.36, 0.82, 6.4, 7.5, 8.4], "RPBE": [-0.23, 0.87, 5.8, 7.1, 8.0], "bonds_at_the_saddle": "N–H 1.52 Å", "log10_prefactor": 14.7}, {"step": "NH2NH* → NHNH* + H*", "times": "3/2", "rev-vdW-DF2": [-0.76, 0.62, 8.0, 8.9, 9.5], "r²SCAN+rVV10": [-0.84, 0.62, 8.0, 8.9, 9.5], "optB88-vdW": [-0.71, 0.68, 7.4, 8.4, 9.1], "RPBE": [-0.63, 0.73, 6.8, 7.9, 8.7], "bonds_at_the_saddle": "N–H 1.39 Å", "log10_prefactor": 14.3}, {"step": "NHNH* → 2 NH*", "times": "3/2", "rev-vdW-DF2": [-1.05, 0.84, 5.3, 6.8, 7.8], "r²SCAN+rVV10": [-1.18, 0.91, 4.7, 6.2, 7.3], "optB88-vdW": [-1.01, 0.8, 5.8, 7.1, 8.1], "RPBE": [-0.93, 0.84, 5.4, 6.8, 7.8], "bonds_at_the_saddle": "N–N 2.06 Å", "log10_prefactor": 14.2}, {"step": "NH* → H* + N*", "times": "3", "rev-vdW-DF2": [0.2, 1.38, 0.4, 2.7, 4.3], "r²SCAN+rVV10": [0.18, 1.46, -0.4, 2.0, 3.8], "optB88-vdW": [0.23, 1.43, -0.1, 2.3, 4.0], "RPBE": [0.2, 1.39, 0.3, 2.6, 4.3], "bonds_at_the_saddle": "N–H 1.49 Å", "log10_prefactor": 14.9}, {"step": "C* + N* → CN*", "times": "3", "rev-vdW-DF2": [0.56, 2.21, -10.8, -6.7, -3.8], "r²SCAN+rVV10": [0.61, 2.33, -12.1, -7.8, -4.7], "optB88-vdW": [0.42, 2.18, -10.5, -6.5, -3.6], "RPBE": [0.42, 2.14, -10.1, -6.1, -3.3], "bonds_at_the_saddle": "C–N 1.87 Å", "log10_prefactor": 12.7}, {"step": "CN* + H* → HCN*", "times": "3", "rev-vdW-DF2": [0.09, 0.72, 5.1, 6.4, 7.4], "r²SCAN+rVV10": [0.23, 0.79, 4.3, 5.8, 6.9], "optB88-vdW": [0.06, 0.73, 4.9, 6.3, 7.3], "RPBE": [0.06, 0.72, 5.1, 6.4, 7.4], "bonds_at_the_saddle": "C–H 1.50 Å", "log10_prefactor": 12.7}, {"step": "HCN* → HCN(g)", "times": "3", "rev-vdW-DF2": [2.2, 2.2, -6.0, -2.0, 0.8], "r²SCAN+rVV10": [2.47, 2.47, -8.9, -4.4, -1.2], "optB88-vdW": [2.07, 2.07, -4.7, -0.9, 1.7], "RPBE": [1.39, 1.39, 2.6, 5.1, 6.8], "log10_prefactor": 17.3}, {"step": "2 H* → H2*, with no saddle by assumption", "times": "3/2", "values": "as above"}, {"step": "H2* → H2(g)", "times": "3/2", "values": "as above"}]}]}, "competing_reactions": {"fastest_steps_of_each_reactant_and_ligand": {"Rh(CH2CHCH2)(CO)2*": [{"step": "Rh(CH2CHCH2)(CO)2* → Rh(CH2CHCH2)(CO)* + CO*", "rev-vdW-DF2": [-0.24, 0.15, 12.2, 12.4, 12.6], "r²SCAN+rVV10": [-0.26, 0.14, 12.2, 12.5, 12.7], "optB88-vdW": [-0.27, 0.09, 12.8, 12.9, 13.0], "RPBE": [-0.25, 0.08, 12.9, 13.0, 13.1], "bonds_at_the_saddle": "Rh–C 2.51 Å", "log10_prefactor": 13.7}, {"step": "Rh(CH2CHCH2)(CO)2* → Rh(CO)2* + CH2CHCH2*", "rev-vdW-DF2": [-0.37, 0.24, 11.5, 11.9, 12.2], "r²SCAN+rVV10": [-0.38, 0.31, 10.8, 11.3, 11.7], "optB88-vdW": [-0.44, 0.16, 12.4, 12.6, 12.8], "RPBE": [-0.48, 0.14, 12.6, 12.8, 13.0], "bonds_at_the_saddle": "Rh–C 3.06 Å", "log10_prefactor": 14.1}, {"step": "Rh(CH2CHCH2)(CO)2* → Rh(CH2CHCH)(CO)2* + H*", "values": "as above"}, {"step": "Rh(CH2CHCH2)(CO)2* → Rh(CH2CHCH2)(CO)2(g)", "rev-vdW-DF2": [3.73, 3.73, -20.9, -14.0, -9.1], "r²SCAN+rVV10": [4.36, 4.36, -27.6, -19.5, -13.9], "optB88-vdW": [3.59, 3.59, -19.4, -12.7, -8.1], "RPBE": [1.72, 1.72, 0.5, 3.7, 5.9], "log10_prefactor": 18.8}], "N2H4*": [{"step": "N2H4* → 2 NH2*", "rev-vdW-DF2": [-1.85, 0.42, 9.9, 10.6, 11.0], "r²SCAN+rVV10": [-2.01, 0.52, 8.8, 9.7, 10.3], "optB88-vdW": [-1.88, 0.37, 10.5, 11.0, 11.4], "RPBE": [-1.78, 0.36, 10.5, 11.0, 11.4], "bonds_at_the_saddle": "N–N 1.99 Å", "log10_prefactor": 14.2}, {"step": "N2H4* → NH2NH* + H*", "values": "as above"}, {"step": "N2H4* → N2H4(g)", "rev-vdW-DF2": [1.68, 1.68, 0.0, 3.0, 5.0], "r²SCAN+rVV10": [1.89, 1.89, -2.2, 1.1, 3.4], "optB88-vdW": [1.65, 1.65, 0.3, 3.2, 5.2], "RPBE": [0.76, 0.76, 9.9, 11.1, 11.9], "log10_prefactor": 17.7}], "CH2CHCH2*": [{"step": "CH2CHCH2* → CH2CHCH* + H*", "rev-vdW-DF2": [-0.13, 0.35, 10.2, 10.6, 10.9], "r²SCAN+rVV10": [-0.21, 0.31, 10.6, 10.9, 11.2], "optB88-vdW": [-0.04, 0.44, 9.2, 9.8, 10.2], "RPBE": [0.02, 0.48, 8.7, 9.4, 9.9], "bonds_at_the_saddle": "C–H 1.62 Å", "log10_prefactor": 13.7}], "CO*": [{"step": "CO* → CO(g)", "values": "as above"}, {"step": "CO* → C* + O*", "rev-vdW-DF2": [0.24, 2.0, -8.6, -5.0, -2.5], "r²SCAN+rVV10": [0.05, 2.01, -8.7, -5.1, -2.5], "optB88-vdW": [0.37, 2.13, -10.0, -6.1, -3.4], "RPBE": [0.64, 2.31, -11.9, -7.7, -4.8], "bonds_at_the_saddle": "C–O 1.87 Å", "log10_prefactor": 12.6}]}, "the_precursor_alone": {"about": "One dose and purge of the precursor on the clean face at 400 °C, in rev-vdW-DF2's simulation.", "gases_given_off_less_taken_up_per_nm2": {"H2(g)": 10, "CO(g)": 8.7, "Rh(CH2CHCH2)(CO)2(g)": -4.4, "C2H2(g)": 0.49}, "left_on_each_nm2": {"C*": 12}, "one_of_its_routes": "Rh(CH2CHCH2)(CO)2(g) → Rh(s) + 2 CO(g) + 5/2 H2(g) + 3 C*", "steps": [{"step": "Rh(CH2CHCH2)(CO)2(g) → Rh(CH2CHCH2)(CO)2*", "values": "as above"}, {"step": "Rh(CH2CHCH2)(CO)2* → Rh(CH2CHCH)(CO)2* + H*", "values": "as above"}, {"step": "Rh(CH2CHCH)(CO)2* → Rh(CO)2* + CH2CHCH*", "values": "as above"}, {"step": "Rh(CO)2* → Rh(CO)* + CO*", "values": "as above"}, {"step": "CH2CHCH* → CH2CCH* + H*", "values": "as above"}, {"step": "CH2CCH* → CHCCH* + H*", "values": "as above"}, {"step": "CHCCH* → CHC* + CH*", "values": "as above"}, {"step": "Rh(CO)* → Rh* + CO*", "values": "as above"}, {"step": "CHC* → C2* + H*", "values": "as above"}, {"step": "C2* → 2 C*", "values": "as above"}, {"step": "CO* → CO(g)", "times": "2", "values": "as above"}, {"step": "CH* → C* + H*", "values": "as above"}, {"step": "2 H* → H2*, with no saddle by assumption", "times": "5/2", "values": "as above"}, {"step": "H2* → H2(g)", "times": "5/2", "values": "as above"}, {"step": "Rh* → Rh(s)", "values": "as above"}]}, "by_thermodynamics": {"about": "Each reactant's most favourable overall reaction by itself or with the film, whatever its rate, among the calculated solids and this network's gases, by rev-vdW-DF2's free energy at 300 °C.", "Rh(CH2CHCH2)(CO)2": {"reaction": "Rh(CH2CHCH2)(CO)2(g) → Rh(s) + 11/4 C(s) + CO2(g) + 5/4 CH4(g)", "electronic energy, and free energy at 200, 300 and 400 °C with each gas at 1 bar, in eV": {"rev-vdW-DF2": [-2.98, -3.39, -3.47, -3.55], "r²SCAN+rVV10": [-3.1, -3.51, -3.59, -3.67], "optB88-vdW": [-2.92, -3.33, -3.41, -3.49], "RPBE": [-2.18, -2.58, -2.67, -2.74]}, "agreement": "The functionals agree on the sign at 300 °C, where they differ by up to 0.92 eV, or 28% of its mean size."}, "N2H4": {"reaction": "N2H4(g) → 2 H2(g) + N2(g)", "electronic energy, and free energy at 200, 300 and 400 °C with each gas at 1 bar, in eV": {"rev-vdW-DF2": [-0.21, -1.88, -2.13, -2.38], "r²SCAN+rVV10": [-0.06, -1.73, -1.98, -2.23], "optB88-vdW": [-0.34, -2.0, -2.25, -2.51], "RPBE": [-0.4, -2.07, -2.32, -2.57]}, "agreement": "The functionals agree on the sign at 300 °C, where they differ by up to 0.34 eV, or 16% of its mean size."}}, "decomposition_in_the_gas": {"method": "Single points in Gaussian bases in our DFT code, on PBE0-D3(BJ) structures, for the single steps that a search with the learned potential OrbMol-v2 found likeliest. Saddles have transition-state theory's rates, and bonds that break without one a ceiling, from rejoining at every collision. The rates are for 10 Pa of the vapour in 100 Pa of N2, and are forward ones alone, so less is lost where the products rejoin. Surfaces, chains and routes of several steps aren't counted, and can be far faster. Against 5 measured rates of silanes' and aluminium alkyls' eliminations at high pressure, the rates were off by a mean factor of 18.1 in ωB97M-V, 19.8 in PBE0-D3(BJ) and 86.0 in r²SCAN-D4. As free-energy barriers, in ωB97M-V, 8 differences between them of over 0.2 eV (0.68 on average) were 29% off, and 100% had the right sign. So ωB97M-V missed our pass mark (tenfold, with differences under 50% off and 85% right in sign). No transition metal's rate was checked, nor the slowing at low pressure. These rates aren't in the simulation.", "Rh(CH2CHCH2)(CO)2": {"fastest_at_400_°C": "Rh(CH2CHCH2)(CO)2 → Rh(CH2CHCH2)(CO) + CO", "log10 of a ceiling on the calculated channels' forward rate per second at 200, 300 and 400 °C": {"ωB97M-V": [-1.3, 1.8, 3.7], "PBE0-D3(BJ)": [-3.8, 0.0, 2.5], "r²SCAN-D4": [-5.3, -1.3, 1.5], "ωB97M(2)": [-3.3, 0.4, 2.8], "CCSD(T)": [-2.2, 1.2, 3.3]}}, "N2H4": {"fastest_at_400_°C": "N2H4 → 2 NH2", "doubts": ["The total lacks N2H4 → NHNH + H2, which has no rate but may be faster."], "log10 of a ceiling on the calculated channels' forward rate per second at 200, 300 and 400 °C": {"ωB97M-V": [-16.7, -11.6, -8.0], "PBE0-D3(BJ)": [-16.1, -11.1, -7.6], "r²SCAN-D4": [-13.5, -9.0, -5.9], "ωB97M(2)": [-16.8, -11.7, -8.1], "CCSD(T)": [-15.6, -10.7, -7.3]}}}}, "simulated_growth": {"about": "Simulated every 25 °C. Growth is the metal's atoms a nm² in the last cycle, and counts from 0.15. It's unlimited, as in chemical vapour deposition, if it's over 30 or if a dose of the precursor by itself still deposits over a quarter as much after 200 to 1,900 s of it, on the shared steps, which lack any traps or routes that this cycle's add. That deposit may then still be changing, by tenfold or more. What one reactant deposits otherwise is named at about that share, and etching is a net loss of the metal. Such rates assume an endless supply of gas. Self-limited growth needn't be saturated, since the cycle may clear the residues that stop a reactant by itself. A window is where growth is self-limited, the metal's share of the deposit is within 9 at.% of the film's, the precursor doesn't go on depositing with its residues, and no foreign solid is named. One is named only if it's favoured at the end of every dose (in unlimited growth, of the precursor's), among the elements and the incomplete set of compounds, nearly all binary, that were calculated. The face also has to hold over one atom a nm² of each of its foreign elements, even if only in whole ligands, so a solid may be favoured within a window too. Of several, the one that gains most for each of its atoms is named, though another may be more stable. Where the cycles swing, and no solid passes that test in all of them, one that passes it in over half of them is named. All four functionals put every checked deposition from a halide, a carbonyl or RuO4 too far uphill, by about half of its enthalpy's mean size, so a lack of growth, or etching, may be false even where they agree.", "doubt": "The precursor's carbon has no sink in the model's main runs, so any that stays shuts the face, and limits the growth by assumption. A lack of deposition by the precursor alone, or a window's upper end, is therefore no sign that it's stable. In the other limit, if its carbon can also become graphite with no barrier, which may be too easy, the precursor alone first goes on depositing at 175 °C in rev-vdW-DF2. Only bare C atoms and chains become graphite, so any other fragments can jam the face, and delay that by over 100 K. Near or below the simulated amounts of C*, DFT's layers rebuild the face or react, so their saturation is unsure, and a real face may go on reacting.", "rev-vdW-DF2": {"outcomes": {"50 to 325 °C": "no growth of Rh, with solid C favoured", "350 to 400 °C": "self-limited growth, with solid C favoured", "425 to 650 °C": "self-limited growth"}, "°C": [100, 150, 200, 250, 300, 350, 400], "Rh in a cycle": [0, 0, 0.0095, 0.013, 0.031, 0.18, 1.5], "Rh from the precursor alone, with no sink for its carbon": [0, 0, 0, 0, 0, 0, 0], "Rh from the precursor alone, if its residues can form solids, and its carbon graphite, with no barrier": [0, 0.024, 2.8, 18, 170, 1600, 11000], "still_changing_in_the_last_cycle": "75 °C", "C left in broken ligands by its first dose": [7.7, 13, 13, 13, 13, 12, 12], "at_325_°C_where_the_cycles_give_no_growth": {"left_on_each_nm2": {"C*": 11, "N*": 6.7, "CHC*": 0.39}, "most_limiting_step": "C* + N* → CN*, in the dose and purge of N2H4. Its barrier on the bare face is 2.21 eV. Made ten times faster both ways, it raises the growth a few cycles later from 0.077 to 0.53, the most of 40 tried that pile up no residue. Over the last 20 of 200 more cycles the mean growth is 0.53 with that haste, and 0.077 without."}}, "r²SCAN+rVV10": {"outcomes": {"50 to 250 °C": "no growth of Rh, with solid C favoured", "275 to 425 °C": "self-limited growth, with solid C favoured", "450 to 650 °C": "self-limited growth"}, "°C": [100, 150, 200, 250, 300, 350, 400], "Rh in a cycle": [0.051, 0.0097, 0.047, 0.14, 0.34, 0.57, 1.0], "Rh from the precursor alone, with no sink for its carbon": [0.019, 0, 0, 0, 0, 0, 0], "Rh from the precursor alone, if its residues can form solids, and its carbon graphite, with no barrier": [0.0078, 0.031, 2.0, 20, 200, 1800, 13000], "still_changing_in_the_last_cycle": "100 and 200 °C", "earlier_cycles_that_did_grow_where_the_last_doesn't,_if_ten_or_more": {"225 °C": 27, "250 °C": 37}, "C left in broken ligands by its first dose": [6.8, 12, 13, 13, 13, 13, 12], "at_250_°C_where_the_cycles_give_no_growth": {"left_on_each_nm2": {"C*": 11, "N*": 6.2, "CHC*": 0.67}, "most_limiting_step": "N2H4* → NH2NH* + H*, in the dose and purge of N2H4. Its barrier on the bare face is 0.80 eV. Made ten times faster both ways, it raises the growth a few cycles later from 0.14 to 0.8, the most of 30 tried that pile up no residue. Over the last 20 of 200 more cycles the mean growth is 0.81 with that haste, and 0.14 without."}}, "optB88-vdW": {"outcomes": {"50 to 325 °C": "no growth of Rh, with solid C favoured", "350 to 400 °C": "self-limited growth, with solid C favoured", "425 to 650 °C": "self-limited growth"}, "°C": [100, 150, 200, 250, 300, 350, 400], "Rh in a cycle": [0, 0, 0.0052, 0.022, 0.057, 0.21, 1.5], "Rh from the precursor alone, with no sink for its carbon": [0, 0, 0, 0, 0, 0, 0], "Rh from the precursor alone, if its residues can form solids, and its carbon graphite, with no barrier": [0.013, 0.03, 2.2, 20, 190, 1800, 12000], "C left in broken ligands by its first dose": [9.6, 13, 13, 13, 13, 12, 12], "at_325_°C_where_the_cycles_give_no_growth": {"left_on_each_nm2": {"C*": 11, "N*": 6.2, "CHC*": 0.62, "C2*": 0.074}, "most_limiting_step": "C* + N* → CN*, in the dose and purge of N2H4. Its barrier on the bare face is 2.18 eV. Made ten times faster both ways, it raises the growth a few cycles later from 0.11 to 0.5, the most of 37 tried that pile up no residue. Over the last 20 of 200 more cycles the mean growth is 0.5 with that haste, and 0.11 without."}}, "RPBE": {"outcomes": {"50 to 400 °C": "no growth of Rh, with solid C favoured", "425 to 450 °C": "self-limited growth, with solid C favoured", "475 to 650 °C": "self-limited growth"}, "°C": [100, 150, 200, 250, 300, 350, 400], "Rh in a cycle": [0, 0, 0, 0, 0, 0, 0.046], "Rh from the precursor alone, with no sink for its carbon": [0, 0, 0, 0, 0, 0, 0], "Rh from the precursor alone, if its residues can form solids, and its carbon graphite, with no barrier": [0, 0.0057, 0.76, 11, 74, 790, 7000], "C left in broken ligands by its first dose": [11, 10, 10, 10, 9.3, 8.6, 8.4], "at_400_°C_where_the_cycles_give_no_growth": {"left_on_each_nm2": {"C*": 6.8, "N*": 1.0}, "most_limiting_step": "C* + N* → CN*, in the dose and purge of N2H4. Its barrier on the bare face is 2.14 eV. Made ten times faster both ways, it raises the growth a few cycles later from 0.046 to 0.53, the most of 44 tried that pile up no residue. Over the last 20 of 200 more cycles the mean growth is 0.53 with that haste, and 0.046 without."}}, "rev-vdW-DF2, if every adsorbate crowds every other": {"50 to 425 °C": "no growth of Rh, with solid C favoured", "450 to 500 °C": "self-limited growth, with solid C favoured", "525 to 650 °C": "self-limited growth"}}, "one_simulated_cycle": {"about": "Cycle 4 of rev-vdW-DF2's simulation at 375 °C, on each nm². Only the largest amounts are given.", "doses": [{"dose": "Rh(CH2CHCH2)(CO)2", "gases_given_off_less_taken_up": {"H2(g)": 1.4, "CO(g)": 1.1, "N2(g)": 0.62, "Rh(CH2CHCH2)(CO)2(g)": -0.57, "C2H2(g)": 0.047}, "left_after_its_purge": {"C*": 12, "N*": 4.0}}, {"dose": "N2H4", "gases_given_off_less_taken_up": {"H2(g)": 140000, "N2H4(g)": -68000, "N2(g)": 68000, "NH3(g)": 35, "HCN(g)": 1.5, "C2H2(g)": 0.029, "NHNH(g)": 0.029}, "left_after_its_purge": {"C*": 10, "N*": 5.3}}]}, "simulated_window_up_to_400_°C": {"rev-vdW-DF2": "none", "r²SCAN+rVV10": "none", "optB88-vdW": "none", "RPBE": "none", "agreement": "No functional has one.", "rev-vdW-DF2, if every adsorbate crowds every other": "none", "self-limited growth, without the window's other conditions": {"rev-vdW-DF2": "350 to 400 °C", "r²SCAN+rVV10": "275 to 400 °C", "optB88-vdW": "350 to 400 °C", "RPBE": "none"}}}